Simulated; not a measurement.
{"molecule": "TiCpMe", "what": "How (cyclopentadienyl)(methyl)titanium ionises, takes up an electron and breaks into ions, in the gas", "formula": "C6H8Ti", "ligands": {"Cp": "cyclopentadienyl", "Me": "methyl"}, "about": "Each species is calculated as one molecule in vacuum, in its lowest form found. Molecules are chosen to fill series, and some have never been made.", "series": ["The ions of MCpMe, in the gas", "The ions of TiMeX, in the gas", "The ions of TiCpX, in the gas", "The ions of TiCpₙMe, in the gas", "The ions of TiCp₂₋ₙMeₙ, in the gas", "The ions of TiCpMeₙ, in the gas", "Ions by the loss of Cp from MCpMe, in the gas", "Ions by the loss of X from TiMeX, in the gas", "Ions by the loss of Cp from TiCpX, in the gas", "Ions by the loss of Cp from TiCpMeₙ, in the gas", "Ions by the loss of Me from MCpMe, in the gas", "Ions by the loss of Me from TiMeX, in the gas", "Ions by the loss of X from TiCpX, in the gas", "Ions by the loss of Me from TiCpₙMe, in the gas", "Ions by the loss of Me from TiCpMeₙ, in the gas"], "method": {"program": "PySCF 2.15.1, with density fitting. Our own code converges most of its orbitals, by direct minimisation, moves the atoms, and does some of its sums in a faster order.", "structures": "Relaxed in ωB97X-D3(BJ) and def2-TZVP (def2-SVP on C and H past 12 atoms), with core potentials beyond Kr, and with diffuse s and p functions for an anion. Differences of its forces gave the harmonic vibrations. Hirshfeld's charges and spins rest on spherical, spin-restricted Hartree–Fock atoms in their ground configurations, with fractional fillings.", "search": "A neutral's shapes, conformers and spins were searched with the learned potential OrbMol-v2, and then with DFT. Each ion was relaxed in its likely spins, first in def2-SVP, from the neutral's structure, from forms that the potential proposed and, with up to 8 atoms, from stretched and bent ones. It's the lowest form that any start reached, even if its bonds changed. Other isomers weren't searched for, and may lie lower.", "energies": "Differences of single points on those structures, with all electrons and scalar relativity (X2C), in x2c-TZVPPall with diffuse s, p and d functions (on H, x2c-TZVPall with a diffuse s). Each electronic state is the lowest found in ωB97X-D3(BJ), and the other methods start from it. Open shells are unrestricted, and so is a singlet where that was found to lower it. The main method is ωB97M-V, whose VV10 term is added after convergence, and B2GP-PLYP is a double hybrid. Each species has the spin that is lowest in ωB97M-V, unless all three other functionals put another lower. PBE0, and r²SCAN more so, tend to spread a hole or an extra electron too widely, which makes such ions too stable. An anion counts only if it holds its electron, in ωB97M-V and at its own structure, since the energy of one that doesn't depends on the basis.", "CCSD(T)": "On BHandHLYP's determinant of the same state, in x2c-QZVPPall with diffuse s to f functions (on H, x2c-TZVPPall with diffuse s and p). The empty orbitals are cut to the natural ones with fillings over about 10⁻⁴, and MP2 adds the rest. The valence is correlated, with the outer core of groups 1 to 12 and the filled d shell of groups 13 and 14. It isn't extrapolated to a complete basis.", "shared_terms": "Every method's value includes the same spin–orbit shift, from two-component X2C with Boettger's screening, in a split-valence basis, with 30% exact and 70% non-collinear Slater exchange, whose spin part is scaled where a transition metal's spin would otherwise change. In tests that scaling itself lowered a state by up to 0.14 eV (2% of an ionisation energy), and which states had it isn't recorded. The shift can also miss much of a degenerate level's lowering, which matters most in small radicals of heavy metals. Adiabatic values and thresholds are for 0 K, with the same unscaled zero-point energies. Vertical ones have none. An affinity is positive where the anion lies below the neutral.", "neutrals_whose_search_was_refined_in_PBE0-D3(BJ)_in_dft": ["TiMe", "Cp", "CH3"]}, "checks_against_measurements": ["On 24 measured vertical ionisation energies of transition metals' compounds (d⁰ and d¹⁰ halides and oxides, metallocenes and two carbonyls), ωB97M-V is off by a mean of 0.22 eV (2.3%), which passes the limit of 5% that was set beforehand, as do its trends. It had no case like this one, so this counts as unchecked.", "On 23 measured adiabatic ionisation energies of transition metals' compounds (small oxides, carbonyls, Cp compounds and three monofluorides), ωB97M-V is off by a mean of 0.22 eV (2.9%), which passes the limit of 5% that was set beforehand, as do its trends. It had no case like this one, so this counts as unchecked.", "On 36 measured adiabatic electron affinities of transition metals' compounds (mostly oxides and carbonyls, with only two halides), ωB97M-V is off by a mean of 0.20 eV (9.8%), which passes the limit of 12% that was set beforehand, as do its trends. It had no case like this one, so this counts as unchecked.", "On 14 measured vertical detachment energies (two thirds of them of metal halides' closed-shell anions), ωB97M-V is off by a mean of 0.13 eV (2.7%), but that is too few to judge. It gave no value for 1 more. Its mean signed error is -2.0%, and its largest is 0.22 eV. Its differences between related molecules are 17% off, and 5 of the 5 that are clearly not zero have the right sign. The other methods' mean errors are PBE0-D3(BJ) 11.1% on 14, r²SCAN-D4 15.0% on 14, B2GP-PLYP-D3(BJ) 5.4% on 14, CCSD(T) 1.2% on 14.", "On 16 measured thresholds of dissociative ionisation (of halomethanes, three hydrides and three carbonyls), ωB97M-V is off by a mean of 0.25 eV (2.1%), which passes the limit of 3% that was set beforehand, as do its trends. It had no case like this one, so this counts as unchecked.", "Vertical affinities and the other thresholds have no check of their own."], "check_of_the_search": "120 of these molecules, of up to 25 atoms, were drawn at random and calculated again from other starts, with twice the search. Of 63 main-group ones, 59 kept their ionisation energies and adiabatic affinity within 0.05 eV (about 0.5% of an ionisation energy), and in 1 a value changed by over 0.2 eV or only one search found the ion. Of 57 with a transition metal, 54 kept their ionisation energies and adiabatic affinity within 0.05 eV (about 0.5% of an ionisation energy), and in none a value changed by over 0.2 eV or only one search found the ion.", "check_in_a_second_code": "Psi4 1.11 repeated ωB97M-V's single points for 56 small molecules drawn at random, from its own first guess and with no search for the electronic state. Of 99 adiabatic ionisation energies and affinities, 88 agree within 0.02 eV (about 0.2% of an ionisation energy, or 1% of an affinity), and 9 differ by over 0.1 eV. In 8 of those Psi4's total energies are the higher, as they would be if it stopped in a higher state. The median difference is 0.3 meV. ", "doubts": ["Some of these results are doubtful; see the notes after them."], "ionisation": {"vertical_ionisation_energy": {"eV": {"ωB97M-V": 6.32, "PBE0-D3(BJ)": 6.27, "r²SCAN-D4": 6.23, "B2GP-PLYP-D3(BJ)": 6.29, "CCSD(T)": 6.39}, "agreement": "They agree on its sign, and span 0.16 eV (3% of ωB97M-V's).", "of_which_eV": {"spin–orbit": 0.0}}, "adiabatic_ionisation_energy": {"eV": {"ωB97M-V": 6.21, "PBE0-D3(BJ)": 6.15, "r²SCAN-D4": 6.11, "B2GP-PLYP-D3(BJ)": 6.2, "CCSD(T)": 6.27}, "agreement": "They agree on its sign, and span 0.16 eV (3% of ωB97M-V's).", "of_which_eV": {"zero-point": 0.02, "spin–orbit": 0.0}}, "the_ion's_relaxation_from_the_neutral's_structure_in_ωB97M-V_eV": -0.13, "the_orbital_that_is_emptied_in_ωB97M-V": {"percent_on": {"Ti 3d": 59, "Ti 4s": 28, "C 2p": 10}, "rms_radius_Å": 1.5, "without_that_electron_it_is_a": "doublet"}}, "attachment": {"vertical_electron_affinity": {"eV": {"ωB97M-V": 0.05, "PBE0-D3(BJ)": 0.26, "r²SCAN-D4": 0.39, "B2GP-PLYP-D3(BJ)": -0.29, "CCSD(T)": 0.17}, "agreement": "They disagree on its sign, and span 0.68 eV.", "of_which_eV": {"spin–orbit": 0.0}}, "adiabatic_electron_affinity": {"eV": {"ωB97M-V": 0.14, "PBE0-D3(BJ)": 0.33, "r²SCAN-D4": 0.46, "B2GP-PLYP-D3(BJ)": 0.21, "CCSD(T)": 0.25}, "agreement": "They agree on its sign, and span 0.32 eV (229% of ωB97M-V's).", "of_which_eV": {"zero-point": 0.07, "spin–orbit": 0.0}}, "anion's_vertical_detachment_energy": {"eV": {"ωB97M-V": 0.12, "PBE0-D3(BJ)": 0.33, "r²SCAN-D4": 0.47, "B2GP-PLYP-D3(BJ)": 0.2, "CCSD(T)": 0.24}, "agreement": "They agree on its sign, and span 0.35 eV (292% of ωB97M-V's).", "of_which_eV": {"spin–orbit": 0.0}}, "the_ion's_relaxation_from_the_neutral's_structure_in_ωB97M-V_eV": -0.02, "the_extra_electron's_orbital_in_the_relaxed_anion_in_ωB97M-V": {"percent_on": {"Ti 3d": 88, "C 2p": 10}, "rms_radius_Å": 1.4, "without_that_electron_it_is_a": "triplet"}}, "breaking": {"a_threshold_is": "The least energy that an electron has to bring, for two parts at rest in their lowest forms. An ion can appear later than that, since no barrier or rate of breaking is calculated, and attachment happens only at the molecule's resonances, which aren't calculated either. A negative threshold means that the step gives out energy. To break a bond into neutrals or an ion pair, an electron usually has to excite the molecule first, which can take several eV more than the energy given. Only the breaks that are listed were calculated, and another, such as one within a ligand or the loss of H2 or HX, may need less.", "breaks": [{"parts": [{"species": "TiMe", "name": "methyltitanium", "spins": {"TiMe": "quartet", "TiMe⁺": "triplet", "TiMe⁻": "triplet"}, "in_ωB97M-V_eV": {"adiabatic ionisation energy": 6.26, "adiabatic electron affinity": 0.74}}, {"species": "Cp", "name": "cyclopentadienyl radical", "spins": {"Cp": "doublet", "Cp⁺": "triplet", "Cp⁻": "singlet"}, "in_ωB97M-V_eV": {"adiabatic ionisation energy": 8.32, "adiabatic electron affinity": 1.78}}], "thresholds": [{"bond dissociation energy at 0 K": "TiCpMe → TiMe + Cp", "eV": {"ωB97M-V": 4.33, "PBE0-D3(BJ)": 4.21, "r²SCAN-D4": 4.1, "B2GP-PLYP-D3(BJ)": 4.45, "CCSD(T)": 4.65}, "agreement": "They agree on its sign, and span 0.55 eV (13% of ωB97M-V's).", "of_which_eV": {"zero-point": -0.16, "spin–orbit": 0.0}}, {"dissociative ionisation": "e⁻ + TiCpMe → TiMe⁺ + Cp + 2 e⁻", "eV": {"ωB97M-V": 10.59, "PBE0-D3(BJ)": 10.65, "r²SCAN-D4": 10.69, "B2GP-PLYP-D3(BJ)": 10.76, "CCSD(T)": 11.04}, "agreement": "They agree on its sign, and span 0.45 eV (4% of ωB97M-V's).", "of_which_eV": {"zero-point": -0.15, "spin–orbit": 0.0}, "dissociation_energy_of_TiCpMe⁺_into_these_in_ωB97M-V_eV": 4.38}, {"dissociative ionisation": "e⁻ + TiCpMe → TiMe + Cp⁺ + 2 e⁻", "eV": {"ωB97M-V": 12.64, "PBE0-D3(BJ)": 12.45, "r²SCAN-D4": 12.3, "B2GP-PLYP-D3(BJ)": 12.63, "CCSD(T)": 13.05}, "agreement": "They agree on its sign, and span 0.75 eV (6% of ωB97M-V's).", "of_which_eV": {"zero-point": -0.08, "spin–orbit": 0.0}, "dissociation_energy_of_TiCpMe⁺_into_these_in_ωB97M-V_eV": 6.43}, {"dissociative attachment": "e⁻ + TiCpMe → TiMe⁻ + Cp", "eV": {"ωB97M-V": 3.58, "PBE0-D3(BJ)": 3.62, "r²SCAN-D4": 3.56, "B2GP-PLYP-D3(BJ)": 3.75, "CCSD(T)": 3.76}, "agreement": "They agree on its sign, and span 0.20 eV (6% of ωB97M-V's).", "of_which_eV": {"zero-point": -0.18, "spin–orbit": 0.0}, "dissociation_energy_of_TiCpMe⁻_into_these_in_ωB97M-V_eV": 3.72}, {"dissociative attachment": "e⁻ + TiCpMe → TiMe + Cp⁻", "eV": {"ωB97M-V": 2.54, "PBE0-D3(BJ)": 2.48, "r²SCAN-D4": 2.41, "B2GP-PLYP-D3(BJ)": 2.61, "CCSD(T)": 2.84}, "agreement": "They agree on its sign, and span 0.43 eV (17% of ωB97M-V's).", "of_which_eV": {"zero-point": -0.16, "spin–orbit": 0.0}, "dissociation_energy_of_TiCpMe⁻_into_these_in_ωB97M-V_eV": 2.68}, {"ion pair": "e⁻ + TiCpMe → TiMe⁺ + Cp⁻ + e⁻", "eV": {"ωB97M-V": 8.81, "PBE0-D3(BJ)": 8.92, "r²SCAN-D4": 9.0, "B2GP-PLYP-D3(BJ)": 8.93, "CCSD(T)": 9.23}, "agreement": "They agree on its sign, and span 0.42 eV (5% of ωB97M-V's).", "of_which_eV": {"zero-point": -0.15, "spin–orbit": 0.0}}]}, {"parts": [{"species": "TiCp", "name": "(cyclopentadienyl)titanium", "spins": {"TiCp": "quartet", "TiCp⁺": "triplet", "TiCp⁻": "triplet"}, "in_ωB97M-V_eV": {"adiabatic ionisation energy": 5.41, "adiabatic electron affinity": 0.54}}, {"species": "CH3", "name": "methyl radical", "spins": {"CH3": "doublet", "CH3⁺": "singlet", "CH3⁻": "singlet"}, "in_ωB97M-V_eV": {"adiabatic ionisation energy": 9.74, "adiabatic electron affinity": 0.05}}], "thresholds": [{"bond dissociation energy at 0 K": "TiCpMe → TiCp + CH3", "eV": {"ωB97M-V": 3.05, "PBE0-D3(BJ)": 2.91, "r²SCAN-D4": 2.81, "B2GP-PLYP-D3(BJ)": 2.95, "CCSD(T)": 3.05}, "agreement": "They agree on its sign, and span 0.24 eV (8% of ωB97M-V's).", "of_which_eV": {"zero-point": -0.11, "spin–orbit": 0.0}}, {"dissociative ionisation": "e⁻ + TiCpMe → TiCp⁺ + CH3 + 2 e⁻", "eV": {"ωB97M-V": 8.46, "PBE0-D3(BJ)": 8.41, "r²SCAN-D4": 8.34, "B2GP-PLYP-D3(BJ)": 8.47, "CCSD(T)": 8.63}, "agreement": "They agree on its sign, and span 0.29 eV (3% of ωB97M-V's).", "of_which_eV": {"zero-point": -0.09, "spin–orbit": 0.0}, "dissociation_energy_of_TiCpMe⁺_into_these_in_ωB97M-V_eV": 2.25}, {"dissociative ionisation": "e⁻ + TiCpMe → TiCp + CH3⁺ + 2 e⁻", "eV": {"ωB97M-V": 12.79, "PBE0-D3(BJ)": 12.9, "r²SCAN-D4": 12.96, "B2GP-PLYP-D3(BJ)": 12.72, "CCSD(T)": 12.86}, "agreement": "They agree on its sign, and span 0.24 eV (2% of ωB97M-V's).", "of_which_eV": {"zero-point": -0.07, "spin–orbit": 0.0}, "dissociation_energy_of_TiCpMe⁺_into_these_in_ωB97M-V_eV": 6.58}, {"dissociative attachment": "e⁻ + TiCpMe → TiCp⁻ + CH3", "eV": {"ωB97M-V": 2.51, "PBE0-D3(BJ)": 2.57, "r²SCAN-D4": 2.42, "B2GP-PLYP-D3(BJ)": 2.51, "CCSD(T)": 2.46}, "agreement": "They agree on its sign, and span 0.15 eV (6% of ωB97M-V's).", "of_which_eV": {"zero-point": -0.13, "spin–orbit": 0.0}, "dissociation_energy_of_TiCpMe⁻_into_these_in_ωB97M-V_eV": 2.65}, {"dissociative attachment": "e⁻ + TiCpMe → TiCp + CH3⁻", "eV": {"ωB97M-V": 3.0, "PBE0-D3(BJ)": 2.98, "r²SCAN-D4": 2.94, "B2GP-PLYP-D3(BJ)": 3.0, "CCSD(T)": 3.0}, "agreement": "They agree on its sign, and span 0.06 eV (2% of ωB97M-V's).", "of_which_eV": {"zero-point": -0.14, "spin–orbit": 0.0}, "dissociation_energy_of_TiCpMe⁻_into_these_in_ωB97M-V_eV": 3.14}, {"ion pair": "e⁻ + TiCpMe → TiCp⁺ + CH3⁻ + e⁻", "eV": {"ωB97M-V": 8.41, "PBE0-D3(BJ)": 8.48, "r²SCAN-D4": 8.47, "B2GP-PLYP-D3(BJ)": 8.52, "CCSD(T)": 8.58}, "agreement": "They agree on its sign, and span 0.17 eV (2% of ωB97M-V's).", "of_which_eV": {"zero-point": -0.13, "spin–orbit": 0.0}}]}], "notes": ["In ωB97M-V the lowest dissociative ionisation here is e⁻ + TiCpMe → TiCp⁺ + CH3 + 2 e⁻, at 8.46 eV. It's the lowest in the other methods too.", "In ωB97M-V the lowest dissociative attachment here is e⁻ + TiCpMe → TiCp⁻ + CH3, at 2.51 eV. Another is lower in PBE0-D3(BJ) and r²SCAN-D4."]}, "structures": [{"species": "TiCpMe", "spin": "triplet", "⟨S²⟩_in_ωB97M-V": 2.01, "spins_relaxed": ["singlet", "triplet"], "electronic_energies_of_other_low_spins_over_this_one_eV": {"singlet": {"ωB97M-V": 0.3, "PBE0-D3(BJ)": 0.32, "r²SCAN-D4": 0.33, "B2GP-PLYP-D3(BJ)": 0.35, "note": "This is a mixture of spins (⟨S²⟩ is 0.96 in ωB97M-V), so the pure singlet's gap may differ much. It's probably about twice as large."}}, "starts_relaxed": {"by the learned potential": 50, "by DFT": 2}, "in_ωB97X-D3(BJ)": {"parts": [{"part": "Ti", "count": 1, "Hirshfeld_charge_e": 0.36, "Hirshfeld_spin": 1.83}, {"part": "Cp", "count": 1, "distances_Å": {"Ti–C": [2.328, 2.334, 2.371, 2.383, 2.406]}, "Hirshfeld_charge_e": -0.08, "Hirshfeld_spin": 0.15}, {"part": "Me", "count": 1, "distances_Å": {"Ti–C": 2.168}, "Hirshfeld_charge_e": -0.28, "Hirshfeld_spin": 0.02}], "angles_degrees": {"C–Ti–Cp": [173]}, "zero_point_energy_eV": 3.198, "atoms_Å": "Ti 0.000 0.000 0.000; C -0.113 2.210 0.852; C 0.835 1.464 1.605; C 1.910 1.122 0.736; C 1.621 1.659 -0.547; C 0.376 2.329 -0.472; H -1.049 2.624 1.229; H 0.765 1.224 2.667; H 2.808 0.567 1.012; H 2.249 1.573 -1.435; H -0.128 2.836 -1.297; C -0.897 -1.958 -0.246; H -1.984 -1.947 -0.037; H -0.458 -2.724 0.421; H -0.783 -2.341 -1.279"}}, {"species": "TiCpMe⁺", "spin": "doublet", "⟨S²⟩_in_ωB97M-V": 0.76, "spins_relaxed": ["doublet", "quartet"], "starts_relaxed": {"by the learned potential": 22, "by DFT": 4}, "in_ωB97X-D3(BJ)": {"parts": [{"part": "Ti", "count": 1, "Hirshfeld_charge_e": 0.77, "Hirshfeld_spin": 0.99}, {"part": "Cp", "count": 1, "distances_Å": {"Ti–C": [2.264, 2.27, 2.305, 2.316, 2.339]}, "Hirshfeld_charge_e": 0.3, "Hirshfeld_spin": 0.04}, {"part": "Me", "count": 1, "distances_Å": {"Ti–C": 2.04}, "Hirshfeld_charge_e": -0.07, "Hirshfeld_spin": -0.03}], "angles_degrees": {"C–Ti–Cp": [176]}, "zero_point_energy_eV": 3.222, "atoms_Å": "Ti 0.000 0.000 0.000; C -0.136 2.163 0.814; C 0.828 1.426 1.560; C 1.883 1.062 0.671; C 1.564 1.575 -0.619; C 0.321 2.256 -0.527; H -1.065 2.585 1.205; H 0.778 1.200 2.627; H 2.787 0.509 0.938; H 2.172 1.471 -1.521; H -0.200 2.753 -1.348; C -0.864 -1.823 -0.304; H -1.967 -1.778 -0.224; H -0.495 -2.528 0.468; H -0.610 -2.244 -1.296"}}, {"species": "TiCpMe⁻", "spin": "quartet", "⟨S²⟩_in_ωB97M-V": 3.76, "spins_relaxed": ["doublet", "quartet"], "electronic_energies_of_other_low_spins_over_this_one_eV": {"doublet": {"ωB97M-V": 0.04, "PBE0-D3(BJ)": 0.18, "r²SCAN-D4": 0.23, "B2GP-PLYP-D3(BJ)": 0.19, "note": "This is a mixture of spins (⟨S²⟩ is 1.54 in ωB97M-V), so the pure doublet's gap may differ much."}}, "starts_relaxed": {"by the learned potential": 36, "by DFT": 4}, "in_ωB97X-D3(BJ)": {"parts": [{"part": "Ti", "count": 1, "Hirshfeld_charge_e": 0.01, "Hirshfeld_spin": 2.43}, {"part": "Cp", "count": 1, "distances_Å": {"Ti–C": [2.363, 2.364, 2.365, 2.365, 2.366]}, "Hirshfeld_charge_e": -0.56, "Hirshfeld_spin": 0.5}, {"part": "Me", "count": 1, "distances_Å": {"Ti–C": 2.244}, "Hirshfeld_charge_e": -0.44, "Hirshfeld_spin": 0.07}], "angles_degrees": {"C–Ti–Cp": [180]}, "zero_point_energy_eV": 3.126, "atoms_Å": "Ti 0.000 0.000 0.000; C 1.127 1.506 -1.432; C -0.005 1.006 -2.141; C 0.176 -0.396 -2.325; C 1.418 -0.761 -1.729; C 2.009 0.415 -1.180; H 1.296 2.546 -1.148; H -0.851 1.596 -2.495; H -0.508 -1.069 -2.845; H 1.850 -1.764 -1.710; H 2.972 0.471 -0.671; C -1.042 -0.395 1.948; H -0.835 0.397 2.699; H -2.144 -0.444 1.828; H -0.726 -1.358 2.402"}}], "notes_on_the_results": {"doubts": ["ωB97M-V is 0.45 eV from CCSD(T) for e⁻ + TiCpMe → TiMe⁺ + Cp + 2 e⁻ (and over 0.35 eV for 2 more thresholds), so the main value is unsure.", "The doublet of TiCpMe⁻ lies too close to its quartet to be sure of its spin.", "The doublet of TiCp lies too close to its quartet to be sure of its spin.", "The methods disagree on the spin of TiCp⁻: the quintet is lower in PBE0-D3(BJ) and r²SCAN-D4, by up to 0.15 eV. The relaxed TiCp⁻ is taken as the triplet in every method.", "In r²SCAN-D4, TiCp⁻ slid away from the electronic state that it started in.", "In B2GP-PLYP-D3(BJ), TiCpMe⁻ at the neutral's structure slid away from the electronic state that it started in.", "TiCpMe⁻ holds its electron so weakly that more diffuse functions might bind it markedly more."]}, "run_times": ["search over shapes, conformers and spins, with the learned potential OrbMol-v2, 2 runs (11 to 15 atoms): 21 to 64 s each on 4 vCPUs (AMD EPYC, Intel Xeon).", "ωB97X-D3(BJ) relaxations of a neutral species, with its vibrations, and its single points in four functionals and with spin–orbit coupling, and its ions at that structure, its Hartree–Fock orbitals and its dipole in small fields, in PySCF, 2 runs (11 to 15 atoms): 1,520 to 1,522 s each on 8 vCPUs (AMD EPYC).", "CCSD(T) in a quadruple-zeta basis, in PySCF, 12 runs (11 to 15 atoms): 770 to 7,216 s each on 16 vCPUs (AMD EPYC, Intel Xeon).", "search over the ions' shapes, conformers and spins, with the learned potential OrbMol-v2, 5 runs (4 to 15 atoms): 17 to 58 s each on 4 vCPUs (AMD EPYC, Intel Xeon).", "ωB97X-D3(BJ) relaxations of a cation, with its vibrations, and its single points in four functionals and with spin–orbit coupling, in PySCF, 2 runs (11 to 15 atoms): 827 to 994 s each on 8 vCPUs (AMD EPYC).", "ωB97X-D3(BJ) relaxations of an anion, with its vibrations, and its single points in four functionals and with spin–orbit coupling, in PySCF, 2 runs (11 to 15 atoms): 1,070 to 2,276 s each on 8 vCPUs (AMD EPYC, Intel Xeon).", "ωB97X-D3(BJ) relaxations of a neutral species, with its vibrations, and its single points in four functionals and with spin–orbit coupling, and its ions at that structure, its Hartree–Fock orbitals and its dipole in small fields, in PySCF, 3 runs (4 to 10 atoms): 35 to 519 s each on 4 vCPUs (AMD EPYC).", "CCSD(T) in a quadruple-zeta basis, in PySCF, 6 runs (4 to 5 atoms): 9 to 231 s each on 4 vCPUs (AMD EPYC, Intel Xeon).", "ωB97X-D3(BJ) relaxations of a cation, with its vibrations, and its single points in four functionals and with spin–orbit coupling, in PySCF, 3 runs (4 to 10 atoms): 17 to 537 s each on 4 vCPUs (AMD EPYC).", "ωB97X-D3(BJ) relaxations of an anion, with its vibrations, and its single points in four functionals and with spin–orbit coupling, in PySCF, 3 runs (4 to 10 atoms): 29 to 441 s each on 4 vCPUs (AMD EPYC).", "CCSD(T) in a quadruple-zeta basis, in PySCF, 3 runs (10 atoms): 145 to 487 s each on 8 vCPUs (AMD EPYC, Intel Xeon)."]}